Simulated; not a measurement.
{"formula": "RbLiZrF6", "space_group": "P-31c", "property": "effective masses", "method": {"name": "r²SCAN without spin–orbit coupling or phonons, as the bare bands' conductivity masses, averaged over each edge's carriers at 300 K", "program": "The DFT code and BoltzTraP2 26.3.1"}, "notes": ["A carrier's mass is the harmonic mean over directions.", "The distance to the next band is the least at one k-point, among the states within 0.1 eV of the edge.", "Values are capped at 50 mₑ. A heavier mass is only rough, and the interpolation's noise can make it far too light.", "The remaining notes are on the crystal's structure and ground state.", "The gap of a halide in r²SCAN is typically 25 to 35% too narrow, by our tests."], "caution": "Some of these results are doubtful; see the notes after them.", "values": {"electron_mass_mₑ": "over 50", "electron_masses_by_direction_mₑ": {"in the ab plane": "over 50", "along c": "over 50"}, "electron_density_of_states_mass_mₑ": 48, "effective_density_of_conduction_states_at_300_K_per_cm3": 8.4e+21, "conduction_bottom_at": "M", "distance_to_the_next_conduction_band_eV": 0.0, "hole_mass_mₑ": 22, "hole_masses_by_direction_mₑ": {"in the ab plane": 25, "along c": 18}, "hole_density_of_states_mass_mₑ": 29, "effective_density_of_valence_states_at_300_K_per_cm3": 4e+21, "valence_top_at": "Γ", "distance_to_the_next_valence_band_eV": 0.0}, "structure": {"cell": {"a": 5.413, "c": 12.156}, "sites": [["Rb", "2b", 0, 0, 0], ["Li", "2c", "1/3", "2/3", 0.25], ["Zr", "2d", "2/3", "1/3", 0.25], ["F", "12i", 0.0036, 0.3857, 0.6569]], "relaxed_in": "r²SCAN", "starting_structure": "a calculated one from the Alexandria database"}, "ground_state": {"method": "r²SCAN", "program": "dft", "energy_above_hull_meV_per_atom": 37, "magnetic_order": "none"}, "notes_on_the_results": {"notes": ["Electrons, whose edge lies at M: 350 mₑ in the ab plane and 320 along c, with a harmonic mean of 340. Their density-of-states mass, with all bands and valleys, is 48.2 mₑ. At the edge's own wavevector, the next band lies 0.01 eV higher. Among the states within 0.1 eV of the edge, that vertical distance falls to zero.", "The valence band comes within 0.02 eV of its top at M too.", "A check of the slopes at some points suggests that the interpolation makes the holes about 8% too heavy."], "on_the_method": {"known_error": "We have no test on bands as narrow as its electrons' and holes', whose masses depend strongly on the functional, and whose real carriers often hop as small polarons."}}, "run_times": {"this_property": ["r²SCAN single point with band energies, 4 runs (18 atoms, 48 k-points): from 7 s (bands at 35 k-points) to 72 s (bands at 320 k-points) on 16 vCPUs, summing to 1.8 min.", "r²SCAN single point with band energies (18 atoms, 48 k-points, bands at 12 k-points): 11 s on 4 vCPUs (Intel Xeon).", "BoltzTraP2, band interpolation and Boltzmann transport (18 atoms, 22 bands, 130 irreducible k-points): 8 s on 4 vCPUs (AMD EPYC).", "Together these used 30 vCPU-minutes."]}}